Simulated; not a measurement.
{"material": "amorphous As₂₆Ge₂₁Te₄₃Se₁₀", "family": "infrared chalcogenide glasses", "design": {"base": "Te", "second": "Ge", "second_percent": 21, "third": "As", "third_percent": 26, "fourth": "Se", "fourth_percent": 10}, "nominal_atomic_percent": {"As": 26.0, "Ge": 21.0, "Se": 10.0, "Te": 43.0}, "method": "One cell of this glass, which learned potentials quenched from the melt and DFT then relaxed. One cell's values scatter about the glass's. The melts were cooled under a load, which was chosen to bring six trial glasses near their measured densities. So fast a quench leaves more disorder than a real glass has, and the composition may really crystallise or unmix. The cells were relaxed in r²SCAN+rVV10 at one k-point, without spin, first by VASP and then more tightly by our DFT code, which moved this cell's atoms by up to 0.03 Å. The density, the neighbours, the spectrum and HSE06's levels are our DFT code's, of the cells as it left them. The moduli, the formation energy and any dielectric constant are VASP's, of the cells as VASP had left them. A cell counts as relaxed if no force is over 0.15 eV/Å. A learned potential proposes how the ions follow a strain or a field, and directions in which it slides are pinned. That can leave one cell's modulus a fifth too high. The moduli are Voigt's averages, an upper bound. Neighbours are counted within 0.4 Å of the sum of their covalent radii but not across four-membered rings, and their means are over the atoms. The mean bond length averages each kind of bond's median. The formation energy is from the elements' crystals and molecules, whose runs had their own cutoff and k-meshes, with no correction. The electrons' responses are plain r²SCAN's. The spectrum is our DFT code's, of independent electrons on a 2×2×2 mesh, with the empty bands raised by HSE06's shift. Tauc's line is fitted where α is 100,000 to 400,000 per cm. The index is at 1550 nm, from that spectrum alone. The index leaves out the defects' absorption, below the Tauc gap or under 0.25 eV in r²SCAN. From that cut up to the foot of the range of Tauc's fit, or to 0.2 eV above the cut if that is higher, ε₂ is capped by a curve of Tauc's form, (1 − cut/E)², which is scaled to meet the spectrum there, so that ε₂ falls to zero with no step. That shape is a choice. The cut, and the share of ε₂ that the cap keeps, are the whole glass's. A nearly gapless cell's index can be a fifth from the others'. In plain r²SCAN this cell's gap is 0.26 eV at Γ, but 0.15 eV on the spectrum's mesh, so a gap at Γ overstates its band gap.", "check_against_measurements": {"summary": "Against measurements on chalcogenide films and glasses, this method's mean error, and its root-mean-square error in a change, were: density 3% low and 4% (32 cases, and 1 with no value); Young's modulus 14% low and 20% (32 cases); index 7% high and 11% (18 cases); dielectric constant κ 4% high and 24% (8 cases, and 2 with no value); Tauc gap 22% low and 29% (27 cases). Over amorphous materials of all sorts, they were 1% high and 2% for 50 bond lengths, and 1% high and 13% for 53 coordination numbers. Between like materials the Tauc gap did no better than predicting no change. There were too few cases to judge dielectric constant κ. No formation energy or thermal conductivity was compared. The check didn't have the cap on the spectrum, or our DFT code's relaxation, spectra and levels, so the errors with those are untested.", "properties": {"density": {"bar": "met", "least_change_taken_as_resolved": "10%"}, "Young's modulus": {"bar": "missed, with an error in a change of 20%, against a bar of 13% and 44% for predicting no change", "least_change_taken_as_resolved": "22%"}, "refractive index": {"bar": "missed, with an error in a change of 11%, against a bar of 3.5% and 22% for predicting no change", "least_change_taken_as_resolved": "13%"}, "mean bond length": {"bar": "missed, with an error in a change of 2.7% among films, against a bar of 2% and 22% for predicting no change", "least_change_taken_as_resolved": "4%"}, "mean coordination number": {"bar": "missed, with an error in a change of 13% (15% among films), against a bar of 10% and 69% for predicting no change", "least_change_taken_as_resolved": "17%"}}, "failed": {"Tauc gap, between like materials": "an error in a change of 29%, against a bar of 9% and 24% for predicting no change"}}, "atoms_in_the_cell": {"As": 26, "Ge": 21, "Se": 10, "Te": 43}, "density_g_per_cm3": 5.143, "youngs_modulus_gpa": null, "mean_coordination": 2.7, "mean_bond_length_angstrom": 2.574, "formation_energy_ev_per_atom": 0.05, "refractive_index": 3.887, "tauc_gap_ev": 0.794, "bulk_modulus_gpa": null, "shear_modulus_gpa": null, "hse06_gap_between_levels_at_gamma_ev": 0.437, "failures": ["It gave no response to a field. As VASP had left it, its gap in r²SCAN is under 0.25 eV, which is too narrow for a finite field."], "structure_from_the_learned_potential": {"cubic_cell_side_angstrom": 14.576, "positions_angstrom": {"As": [[7.838, 8.089, 1.09], [2.768, 4.661, 10.036], [6.478, 0.461, 8.801], [5.141, 2.508, 11.643], [9.502, 1.094, 3.653], [4.342, 9.68, 0.239], [5.652, 8.352, 6.433], [1.638, 5.253, 4.325], [0.993, 7.652, 6.882], [2.748, 12.488, 3.265], [2.656, 1.883, 8.432], [2.321, 10.814, 13.874], [7.056, 11.502, 9.527], [5.32, 12.814, 8.383], [1.197, 1.64, 14.178], [2.153, 5.457, 6.758], [0.797, 3.126, 9.67], [4.822, 8.841, 4.041], [11.293, 0.979, 10.796], [1.365, 7.695, 4.42], [5.741, 0.998, 2.899], [12.207, 6.26, 4.812], [4.212, 1.398, 1.014], [13.937, 2.822, 12.993], [8.495, 8.8, 5.042], [10.548, 9.377, 3.858]], "Ge": [[3.423, 8.487, 9.543], [13.851, 4.51, 4.451], [9.751, 5.854, 10.321], [5.553, 10.243, 11.026], [8.022, 5.273, 7.447], [13.49, 11.356, 3.699], [9.915, 13.792, 9.825], [8.356, 3.719, 1.668], [1.033, 14.194, 3.121], [1.021, 2.98, 1.646], [7.063, 9.341, 3.093], [9.987, 11.611, 2.999], [10.711, 8.674, 12.697], [0.136, 4.364, 7.642], [11.397, 5.887, 1.502], [12.493, 10.99, 10.241], [5.807, 6.699, 0.792], [10.681, 2.675, 8.989], [12.122, 2.773, 0.083], [7.812, 2.285, 5.157], [0.011, 13.585, 9.186]], "Se": [[13.707, 2.837, 6.137], [10.494, 4.446, 14.271], [3.438, 9.026, 7.167], [4.174, 7.504, 13.841], [14.338, 11.224, 8.756], [5.628, 7.961, 10.219], [10.585, 11.662, 8.993], [9.275, 4.068, 5.808], [6.355, 3.314, 3.5], [11.969, 11.816, 1.743]], "Te": [[10.175, 13.449, 4.902], [6.42, 4.338, 14.486], [6.375, 10.677, 13.455], [13.599, 7.968, 3.407], [11.052, 0.402, 0.01], [3.008, 10.783, 10.686], [7.735, 13.389, 11.275], [12.695, 0.492, 8.264], [12.026, 4.657, 10.579], [0.547, 8.941, 13.867], [8.905, 6.29, 2.69], [13.065, 6.516, 7.37], [11.872, 8.236, 0.393], [14.364, 5.375, 13.548], [7.46, 11.783, 2.25], [3.259, 4.115, 12.572], [13.715, 13.812, 4.801], [9.327, 1.449, 12.681], [0.557, 13.747, 11.707], [3.982, 13.306, 1.12], [1.484, 6.921, 10.37], [2.289, 1.884, 3.639], [12.302, 8.426, 10.605], [8.38, 11.076, 6.391], [9.456, 7.319, 8.15], [5.521, 5.72, 6.852], [7.966, 0.576, 1.561], [1.62, 5.439, 1.118], [1.903, 14.169, 7.462], [5.891, 12.147, 5.874], [14.458, 14.228, 0.721], [1.276, 10.614, 1.782], [5.663, 1.887, 6.659], [11.869, 10.48, 5.802], [8.694, 7.06, 12.363], [5.679, 0.679, 13.488], [8.097, 3.861, 9.732], [12.583, 12.338, 12.442], [9.885, 11.1, 12.916], [8.84, 0.241, 7.674], [13.118, 2.722, 2.586], [3.62, 0.663, 10.558], [4.754, 6.39, 3.162]]}}, "structure_relaxed_by_dft": {"cubic_cell_side_angstrom": 14.656, "positions_angstrom": {"As": [[8.025, 7.983, 1.229], [2.944, 4.602, 10.117], [6.441, 0.411, 8.842], [5.265, 2.477, 11.664], [9.463, 1.033, 3.573], [4.515, 9.609, 0.263], [5.793, 8.432, 6.374], [1.72, 5.37, 4.402], [1.116, 7.731, 6.98], [2.764, 12.884, 3.304], [2.675, 1.871, 8.424], [2.421, 10.719, 14.097], [6.995, 11.573, 9.559], [5.253, 12.874, 8.352], [1.033, 1.655, 14.205], [2.23, 5.518, 6.827], [0.923, 3.134, 9.742], [4.921, 8.974, 3.997], [11.184, 0.894, 10.992], [1.409, 7.802, 4.482], [5.674, 1.105, 2.91], [12.342, 6.308, 5.03], [4.164, 1.56, 1.0], [13.89, 2.809, 12.91], [8.526, 9.013, 5.168], [10.663, 9.362, 4.051]], "Ge": [[3.532, 8.485, 9.534], [14.026, 4.604, 4.527], [9.809, 5.841, 10.291], [5.542, 10.316, 11.099], [8.137, 5.269, 7.389], [13.753, 11.401, 3.999], [9.87, 13.775, 9.941], [8.469, 3.674, 1.742], [0.87, 14.426, 3.078], [0.834, 3.123, 1.505], [7.204, 9.367, 3.099], [10.264, 11.548, 2.997], [10.804, 8.624, 12.819], [0.206, 4.427, 7.723], [11.412, 5.753, 1.58], [12.512, 11.036, 10.341], [5.96, 6.659, 0.8], [10.751, 2.517, 9.116], [12.116, 2.758, 14.636], [7.844, 2.239, 5.148], [14.506, 13.719, 9.182]], "Se": [[13.902, 2.913, 6.2], [10.508, 4.487, 14.352], [3.534, 9.021, 7.142], [4.468, 7.498, 13.813], [14.291, 11.336, 8.773], [5.744, 8.055, 10.222], [10.482, 11.584, 9.216], [9.409, 3.921, 5.847], [6.402, 3.375, 3.534], [12.359, 11.692, 1.916]], "Te": [[10.388, 13.513, 4.879], [6.55, 4.292, 14.613], [6.379, 10.798, 13.501], [13.687, 8.004, 3.529], [10.972, 0.398, 0.046], [2.972, 10.699, 10.789], [7.658, 13.426, 11.341], [12.551, 0.433, 8.169], [12.074, 4.603, 10.554], [0.581, 8.924, 14.205], [8.967, 6.21, 2.905], [13.238, 6.581, 7.509], [11.93, 8.106, 0.453], [14.3, 5.375, 13.393], [7.746, 11.762, 2.222], [3.438, 4.086, 12.652], [13.606, 14.068, 4.841], [9.263, 1.414, 12.733], [0.481, 13.89, 11.644], [3.648, 13.614, 0.965], [1.676, 6.863, 10.453], [2.157, 2.059, 3.492], [12.424, 8.455, 10.743], [8.524, 11.39, 6.348], [9.542, 7.325, 8.134], [5.703, 5.8, 6.642], [7.827, 0.552, 1.518], [1.453, 5.582, 0.915], [1.746, 14.312, 7.418], [5.946, 12.305, 5.871], [14.295, 14.399, 0.732], [1.534, 10.798, 1.989], [5.749, 1.894, 6.711], [11.913, 10.578, 5.983], [8.75, 7.123, 12.284], [5.547, 0.621, 13.535], [8.063, 3.945, 9.68], [12.638, 12.369, 12.55], [10.094, 11.058, 13.171], [8.826, 0.123, 7.751], [13.012, 3.082, 2.529], [3.567, 0.715, 10.648], [4.581, 6.592, 3.022]]}}, "structure_as_vasp_had_left_it": {"cubic_cell_side_angstrom": 14.663, "positions_angstrom": {"As": [[8.026, 8.002, 1.232], [2.936, 4.602, 10.119], [6.444, 0.412, 8.857], [5.259, 2.493, 11.673], [9.471, 1.044, 3.568], [4.507, 9.631, 0.273], [5.803, 8.428, 6.391], [1.712, 5.376, 4.382], [1.126, 7.73, 6.98], [2.771, 12.889, 3.312], [2.676, 1.872, 8.425], [2.413, 10.74, 14.102], [7.001, 11.572, 9.565], [5.254, 12.88, 8.359], [1.046, 1.658, 14.204], [2.234, 5.51, 6.812], [0.914, 3.133, 9.741], [4.919, 8.97, 4.014], [11.201, 0.885, 10.985], [1.412, 7.813, 4.477], [5.679, 1.106, 2.914], [12.34, 6.318, 5.02], [4.163, 1.562, 1.005], [13.903, 2.804, 12.905], [8.531, 9.022, 5.18], [10.665, 9.377, 4.05]], "Ge": [[3.531, 8.482, 9.547], [14.024, 4.607, 4.52], [9.825, 5.835, 10.308], [5.545, 10.317, 11.11], [8.144, 5.263, 7.406], [13.754, 11.409, 3.98], [9.876, 13.769, 9.949], [8.467, 3.677, 1.732], [0.88, 14.437, 3.073], [0.836, 3.131, 1.496], [7.2, 9.379, 3.112], [10.255, 11.567, 2.996], [10.822, 8.62, 12.835], [0.203, 4.432, 7.717], [11.426, 5.751, 1.588], [12.519, 11.029, 10.35], [5.958, 6.674, 0.804], [10.752, 2.511, 9.104], [12.124, 2.759, 14.633], [7.849, 2.242, 5.151], [14.522, 13.71, 9.187]], "Se": [[13.901, 2.914, 6.197], [10.518, 4.496, 14.352], [3.541, 9.022, 7.154], [4.45, 7.516, 13.836], [14.301, 11.325, 8.781], [5.744, 8.05, 10.241], [10.48, 11.569, 9.231], [9.418, 3.924, 5.855], [6.405, 3.38, 3.536], [12.348, 11.714, 1.901]], "Te": [[10.396, 13.537, 4.877], [6.536, 4.303, 14.616], [6.383, 10.809, 13.513], [13.691, 8.024, 3.531], [10.971, 0.399, 0.037], [2.971, 10.703, 10.799], [7.66, 13.432, 11.35], [12.56, 0.408, 8.172], [12.095, 4.599, 10.551], [0.57, 8.939, 14.211], [8.975, 6.22, 2.902], [13.243, 6.59, 7.504], [11.962, 8.106, 0.458], [14.31, 5.376, 13.375], [7.727, 11.781, 2.232], [3.414, 4.088, 12.66], [13.629, 14.087, 4.845], [9.27, 1.429, 12.723], [0.489, 13.887, 11.652], [3.677, 13.61, 0.971], [1.662, 6.864, 10.456], [2.167, 2.071, 3.486], [12.435, 8.445, 10.75], [8.535, 11.404, 6.354], [9.546, 7.324, 8.155], [5.701, 5.792, 6.673], [7.831, 0.56, 1.507], [1.446, 5.596, 0.913], [1.754, 14.313, 7.417], [5.948, 12.323, 5.873], [14.305, 14.41, 0.724], [1.517, 10.808, 1.989], [5.751, 1.899, 6.722], [11.912, 10.598, 5.987], [8.765, 7.114, 12.307], [5.561, 0.632, 13.542], [8.082, 3.929, 9.7], [12.651, 12.365, 12.562], [10.104, 11.055, 13.18], [8.834, 0.125, 7.757], [13.019, 3.064, 2.525], [3.572, 0.717, 10.654], [4.599, 6.578, 3.044]]}}, "notes_on_the_results": {"why_null": "Values of youngs_modulus_gpa, bulk_modulus_gpa and shear_modulus_gpa that aren't known to be sound are left out."}, "run_times": ["melt and quench on a learned NEP in LAMMPS, and an anneal on PET-MAD-S 1.6, 6 runs (100 atoms): 821 to 1,142 s each on 4 vCPUs (AMD EPYC).", "r²SCAN+rVV10 relaxation in our DFT code, 6 runs (100 atoms): 83 to 187 s each on 8 vCPUs (AMD EPYC, Intel Xeon).", "r²SCAN optical spectrum and HSE06 levels in our DFT code, 6 runs (100 atoms): 128 to 213 s each on 16 vCPUs (AMD EPYC, Intel Xeon)."]}